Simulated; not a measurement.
{"formula": "La3Al2Sn2", "space_group": "Immm", "property": "relaxed structure and formation energy", "method": {"name": "r²SCAN", "program": "dft", "known_error": "On alloys and other crystals with few anions or none in our tests, it missed measured formation enthalpies by 0.05 eV per atom and volumes by 1.5% on average. Its competing phases and elements may have used one too. Put on one zero, their energies agreed within 0.13 meV per atom in nine of ten, but about one magnetic run in fifty ended in another state."}, "notes": ["A learned potential took the relaxation's first steps, and DFT finished it. No distortion of lower symmetry was looked for, except any that an order of spins or orbitals brings, so the crystal may be unstable against one.", "The values with spin–orbit coupling rest on a further run, with no atom moved and the spins started along c. All the others leave it out.", "The hull is built from a list of measured and predicted phases of these elements, in the same method. Most of those were relaxed by a learned potential and then loosely by DFT, which in a few left the potential's cell as it was.", "The states at the Fermi level are averaged over about 0.1 eV.", "A label such as La1 counts that element's sites, in the structure's order.", "The formation energy is relative to double hcp La, fcc Al and grey Sn.", "Our list of phases has no other structure of this formula, so none was compared.", "r²SCAN puts grey tin, the reference for Sn, about 0.1 eV per atom too far below white tin, the metal (against the real difference in Mehl et al., arXiv:2010.07168). So a metal's formation energy can be about 0.1 eV too high for each Sn atom, as our fit to measured intermetallics also finds, with a wide scatter. That changes its energy above the hull only where elemental Sn is a competing phase.", "r²SCAN can give a metal moments that are too large, or that the real one lacks, and can choose the wrong order."], "structure": {"cell": {"a": 4.418, "b": 4.637, "c": 19.978}, "sites": [["La", "2a", 0, 0, 0], ["La", "4j", 0.5, 0, 0.1863], ["Al", "4i", 0, 0, 0.437], ["Sn", "4j", 0.5, 0, 0.3588]], "relaxed_in": "r²SCAN", "before_relaxation": {"source": "a calculated one from the Alexandria database", "space_group": "Immm", "cell": {"a": 4.426, "b": 4.63, "c": 19.918}, "sites": [["La", "2a", 0, 0, 0], ["La", "4j", 0.5, 0, 0.1848], ["Al", "4i", 0, 0, 0.4367], ["Sn", "4j", 0.5, 0, 0.3568]]}}, "values": {"formation_energy_eV_per_atom": -0.763, "energy_above_hull_meV_per_atom": 0, "cohesive_energy_eV_per_atom": 4.41, "band_gap_eV": 0.0, "states_at_fermi_level_per_eV_per_atom": 0.41, "unenhanced_sommerfeld_coefficient_mJ_per_K2_per_mol_of_atoms": 0.96, "density_g_per_cm3": 5.75, "volume_Å3_per_atom": 29.24, "magnetic_order": "antiferromagnetic", "kind_of_order_is_decided_in_this_method": true, "net_moment_μB_per_formula_unit": 0.0, "formation_energy_with_spin_orbit_eV_per_atom": -0.765, "band_gap_with_spin_orbit_eV": 0.0, "states_at_fermi_level_with_spin_orbit_per_eV_per_atom": 0.41, "dimensions_of_bonding": 3, "is_polar": false, "nearest_neighbours_Å": {"Al–Al": 2.52, "Al–Sn": 2.71, "La–Sn": 3.33, "La–Al": 3.38}, "neighbours": {"La1": "8 Al at 3.44 Å and 4 Sn at 3.65 Å", "La2": "5 Sn (4 at 3.33 and 1 at 3.45 Å), 2 Al at 3.38 Å and 4 La at 4.09 Å", "Al": "1 Al at 2.52 Å, 2 Sn at 2.71 Å and 6 La (2 at 3.38 and 4 at 3.44 Å)", "Sn": "2 Al at 2.71 Å (109° apart) and 7 La (4 at 3.33, 1 at 3.45 and 2 at 3.65 Å)"}, "lowest_mixture_of_other_formulas": [{"formula": "LaSn", "space_group": "Cmcm", "share_of_atoms": 0.571, "formation_energy_eV_per_atom": -0.919, "structure_is_from": "the Materials Project"}, {"formula": "LaAl2", "space_group": "Fd-3m", "share_of_atoms": 0.429, "formation_energy_eV_per_atom": -0.541, "structure_is_from": "the Materials Project"}], "energy_above_that_mixture_meV_per_atom": -5}, "notes_on_the_results": {"notes": ["The relaxed crystal is itself among the listed phases, one from Alexandria."]}, "run_times": {"relaxation_and_ground_state": ["The learned potential PET-MAD, first guess at the structure, which DFT may not use (7 atoms): 16 s on 4 vCPUs (AMD EPYC).", "r²SCAN single point, 7 runs (7 atoms): from 9 s (243 k-points, light settings) to 39 s (243 k-points, spin-polarised, light settings) on 4 vCPUs (AMD EPYC), summing to 2.3 min.", "r²SCAN single point, 12 runs (spin-polarised): from 13 s (14 atoms, 120 k-points, light settings) to 44 s (28 atoms, 120 k-points, light settings) on 16 vCPUs (AMD EPYC), summing to 3.9 min.", "r²SCAN relaxation, 2 runs (spin-polarised, 5 steps): 17 s (7 atoms, 200 k-points) and 39 s (14 atoms, 240 k-points) on 16 vCPUs (AMD EPYC).", "r²SCAN single point with band energies (14 atoms, 240 k-points, bands at 142 k-points, spin-polarised): 69 s on 16 vCPUs (AMD EPYC).", "r²SCAN single point with density of states (14 atoms, 50 k-points, 400-point k-mesh for the density of states, spin-polarised): 23 s on 16 vCPUs (AMD EPYC).", "r²SCAN+SOC single point with density of states (14 atoms, 50 k-points, 400-point k-mesh for the density of states): 5.0 min on 16 vCPUs (AMD EPYC).", "Together these used 3.2 vCPU-hours."]}}